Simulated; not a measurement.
{"formula": "Ag3Ni2O4", "space_group": "P6_3/mmc", "property": "relaxed structure and formation energy", "method": {"name": "r²SCAN", "program": "dft", "known_error": "On oxides and halides in our tests, it missed measured formation enthalpies by 0.07 eV per atom and volumes by 1% on average. Its competing phases and elements may have used any of our builds. Put on one zero, their energies agreed within 0.13 meV per atom in nine of ten, but about one magnetic run in fifty ended in another state."}, "notes": ["A learned potential took the relaxation's first steps, and DFT finished it. No distortion of lower symmetry was looked for, except any that an order of spins or orbitals brings, so the crystal may be unstable against one.", "The hull is built from a list of measured and predicted phases of these elements, in the same method. Most of those were relaxed by a learned potential and then loosely by DFT, which in a few left the potential's cell as it was.", "In our tests the cohesive energies of 22 transition metals missed by 0.4 eV per atom on average, and a compound carries its elements' errors in proportion.", "The states at the Fermi level are averaged over about 0.1 eV.", "A label such as Ag1 counts that element's sites, in the structure's order.", "The formation energy is relative to fcc Ag, ferromagnetic fcc Ni and O₂ molecules.", "Our list of phases has no other structure of this formula, so none was compared.", "Without a U, r²SCAN can turn an insulating oxide or halide with moments into a metal.", "r²SCAN can give a metal moments that are too large, or that the real one lacks, and can choose the wrong order."], "caution": "Some of these results are doubtful; see the notes after them.", "values": {"formation_energy_eV_per_atom": -0.692, "energy_above_hull_meV_per_atom": 24, "cohesive_energy_eV_per_atom": 3.95, "band_gap_eV": 0.0, "states_at_fermi_level_per_eV_per_atom": 0.43, "unenhanced_sommerfeld_coefficient_mJ_per_K2_per_mol_of_atoms": 1.0, "density_g_per_cm3": 8.03, "volume_Å3_per_atom": 11.6, "magnetic_order": "ferromagnetic", "kind_of_order_is_decided_in_this_method": false, "net_moment_μB_per_formula_unit": 1.95, "dimensions_of_bonding": 3, "is_polar": false, "nearest_neighbours_Å": {"Ni–O": 1.94, "Ag–O": 2.08}, "neighbours": {"Ag1": "2 O at 2.08 Å (180° apart) and 6 Ag at 2.91 Å", "Ag2": "3 O at 2.53 Å and 9 Ag (3 at 2.84 and 6 at 2.91 Å)", "Ni": "6 O (3 at 1.94 and 3 at 1.97 Å) [NiO₆ octahedron, angles 84 to 97°]", "O1": "3 Ni at 1.97 Å and 3 Ag at 2.53 Å", "O2": "3 Ni at 1.94 Å and 1 Ag at 2.08 Å"}, "shortest_distances_of_other_pairs_Å": {"Ni–Ni": 2.91, "Ag–Ni": 3.35}, "lowest_mixture_of_other_formulas": [{"formula": "AgNiO2", "space_group": "C2/m", "share_of_atoms": 0.889, "formation_energy_eV_per_atom": -0.806, "structure_is_from": "the Materials Project"}, {"formula": "Ag", "share_of_atoms": 0.111}], "energy_above_that_mixture_meV_per_atom": 24}, "measured": ["Measured at an unlisted temperature: a = 2.933 Å and c = 28.313 Å (Sörgel and Jansen, Journal of Solid State Chemistry, 2006; COD 1510021). The relaxed volume is 1.0% smaller. In the measured cell, the relaxed fractional coordinates put every atom within 0.05 Å of its measured place.", "Measured: volume 11.72 Å³/atom (diffraction)."], "structure": {"cell": {"a": 2.914, "c": 28.408}, "sites": [["Ag", "2c", "1/3", "2/3", 0.25], ["Ag", "4f", "1/3", "2/3", 0.0402], ["Ni", "4f", "1/3", "2/3", 0.6424], ["O", "4e", 0, 0, 0.1066], ["O", "4f", "1/3", "2/3", 0.1767]], "relaxed_in": "r²SCAN", "before_relaxation": {"source": "a measured one from the Crystallography Open Database", "space_group": "P6_3/mmc", "cell": {"a": 2.933, "c": 28.313}, "sites": [["Ag", "2c", "1/3", "2/3", 0.25], ["Ag", "4f", "1/3", "2/3", 0.0402], ["Ni", "4f", "1/3", "2/3", 0.642], ["O", "4e", 0, 0, 0.1051], ["O", "4f", "1/3", "2/3", 0.1774]]}}, "notes_on_the_results": {"notes": ["In r²SCAN+U the crystal comes out antiferromagnetic instead.", "Through its 2 O, Ag1 shares corners with 6 Ni. Through its 3 O, Ag2 shares edges with 3 Ni, and corners with 6 Ag (Ag–O–Ag 70°) and 3 Ni. Through its 6 O, Ni shares edges with 3 Ag and 6 Ni, and corners with 6 Ag.", "The relaxed crystal is itself among the listed phases, one from the Materials Project, and the Materials Project or the COD lists a sample in its space group.", "The magnetic order is undecided, since the lowest states are too close to rank with confidence."]}, "run_times": {"relaxation_and_ground_state": ["r²SCAN single point, 2 runs (18 atoms): 15 s (392 k-points, light settings) and 16 s (64 k-points, spin-polarised) on 4 vCPUs (AMD EPYC).", "r²SCAN single point, 16 runs (spin-polarised): from 10 s (18 atoms, 392 k-points, light settings) to 2.5 min (72 atoms, 96 k-points, light settings) on 16 vCPUs (AMD EPYC), summing to 11 min.", "r²SCAN relaxation, 2 runs (18 atoms, spin-polarised): 27 s (294 k-points, 7 steps) and 46 s (338 k-points, 5 steps) on 16 vCPUs (AMD EPYC).", "r²SCAN single point with band energies (18 atoms, 578 k-points, bands at 122 k-points, spin-polarised): 37 s on 16 vCPUs (AMD EPYC).", "Together these used 3.3 vCPU-hours."]}}